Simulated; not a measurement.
{"material": "amorphous Nb₀.₅Y₀.₅O₁.₇₁N₀.₁₉ on AlGaAs₂", "family": "amorphous insulators on silicon, germanium and other cubic channels", "design": {"channel": "AlGaAs2", "host": "Y", "guest": "Nb", "share": 0.5, "nitrogen": 0.1}, "what": "one periodic stack of amorphous Nb₀.₅Y₀.₅O₁.₇₁N₀.₁₉ and AlGaAs₂(001), with two interfaces", "formula": "Al24Ga24Nb22Y22As40N10O85", "method": "A stack is periodic, with two abrupt interfaces on AlGaAs₂(001), and has no native oxide, interlayer, hydrogen or fixed charge. Both of the channel's faces end in Al and Ga. The insulator has just enough extra anions to take the electrons of the faces' cut bonds. The channel is an unstrained, ordered cell of eight atoms, and not a random alloy. The insulator was melted and quenched between the faces by the learned potential PET-MAD, with every mass set to 25 u, under restraints that keep the channel whole, its back bonds free of anions, the anions apart and the film unpolarised. Then r²SCAN relaxed it for up to about eight steps at one k-point, with the channel's inner planes held, and lined up the two sides by the potentials at their atoms. The insulator's edges are medians over 6 cells of the glass alone, which PET-MAD quenched and r²SCAN relaxed. They are from PBE0 with 1/ε∞ of exact exchange, in one snapshot of PET-MAD's zero-point and 300 K vibrations. The channel's edges are HSE06's at r²SCAN's lattice, with the valence edge raised as spin–orbit coupling raises r²SCAN's. The code is our DFT code, but for the channel's lattice and spin–orbit shift and the glass's ε∞, which are VASP's.", "check_against_measurements": {"summary": "This method failed its check, against internal photoemission from one group on 12 channels and photoemission from seven groups on silicon. Between channels, a change in the insulator's conduction edge over the channel's valence edge was 0.68 eV off (root mean square), where 0.5 was allowed and predicting no change gives 0.70. A change of insulator was 0.69 eV off for electrons, against 0.64, and 0.87 for holes, against 0.92. Without silica, both were about twice as far off as predicting no change. Against internal photoemission, the conduction edges of insulators other than silica lay 0.5 eV too low on silicon, on average, and 0.5 eV too high on germanium. Barriers for holes were 0.7 eV too high on average, and Al₂O₃'s and HfO₂'s on silicon 0.9 to 2.3 eV too high. Nine of the alloy channels weren't compared, SiGe among them. The channel's gap, which the barrier for electrons subtracts, is unchecked, as are the density, the permittivity and the bonds.", "properties": {}}, "caveats": ["The potential feels no long-range field, and it sets where the ions near the interface end up, and so the interface's dipole. Melting eight pairs again in r²SCAN moved their mean barriers by up to 0.7 eV, and the standard errors leave that out.", "A stack has a gap if r²SCAN gives it over 0.3 eV at its one k-point. The others are averaged in, and the mean is unsound if they are the majority.", "By our own rule, a cell is partly crystallised if its cations' strongest Bragg peak is over half a perfect crystal's. Glassy ones have 0.15 to 0.4 of it, and some lie between.", "The hybrid's gaps of these glasses can miss those of real films by about 2 eV either way. Silica's is 9.9 eV against a measured 8.9 (Afanas'ev and Stesmans, 2000)."], "this_stack": {"electron_barrier_ev": 0.008, "hole_barrier_ev": 2.858, "r2scan_gap_at_one_k_point_ev": 1.201}, "mean_of_all_stacks": {"electron_barrier_ev": 0.143, "hole_barrier_ev": 2.723, "percent_with_a_gap": 100.0}, "partly_crystallised": false, "strongest_bragg_peak_of_the_cations": 0.293, "mean_atom_of_the_channel_faces": {"bonds_to_insulator_anions": 2.0, "bonds_to_insulator_cations": 0.0, "bonds_along_the_face": 0.0, "share_with_under_four_bonds": 0.062}, "largest_force_left_ev_angstrom": 0.252, "quench_ps": 13.8, "structure_from_learned_potential": {"lattice_angstrom": [[11.347, 0.0, 0.0], [0.0, 11.347, 0.0], [0.0, 0.0, 33.606]], "sites_fractional": [["Al", 0.0341, 0.0365, 0.4233], ["Ga", 0.2434, 0.219, 0.414], ["Al", 0.9778, 0.4879, 0.4225], ["Ga", 0.2895, 0.8103, 0.4163], ["Al", 0.4792, 0.9906, 0.4236], ["Ga", 0.7704, 0.2863, 0.4242], ["Al", 0.5306, 0.5179, 0.4288], ["Ga", 0.733, 0.7214, 0.4224], ["As", 0.1244, 0.3744, 0.3824], ["As", 0.3827, 0.1169, 0.3725], ["As", 0.1185, 0.8806, 0.3799], ["As", 0.3804, 0.6296, 0.3871], ["As", 0.6212, 0.3793, 0.3797], ["As", 0.8784, 0.1357, 0.3838], ["As", 0.623, 0.8719, 0.3841], ["As", 0.8763, 0.625, 0.3785], ["Al", 0.0008, 0.2527, 0.3381], ["Ga", 0.2472, 0.9976, 0.3355], ["Al", 1.0, 0.7509, 0.3376], ["Ga", 0.2523, 0.5031, 0.3411], ["Al", 0.5031, 0.2531, 0.3363], ["Ga", 0.7504, 0.001, 0.3413], ["Al", 0.5015, 0.7493, 0.3394], ["Ga", 0.749, 0.5001, 0.3373], ["As", 0.1246, 0.125, 0.2954], ["As", 0.3754, 0.375, 0.2954], ["As", 0.1246, 0.625, 0.2954], ["As", 0.3754, 0.875, 0.2954], ["As", 0.6246, 0.125, 0.2954], ["As", 0.8754, 0.375, 0.2954], ["As", 0.6246, 0.625, 0.2954], ["As", 0.8754, 0.875, 0.2954], ["Al", 0.0, 0.0, 0.2532], ["Ga", 0.25, 0.25, 0.2532], ["Al", 0.0, 0.5, 0.2532], ["Ga", 0.25, 0.75, 0.2532], ["Al", 0.5, 0.0, 0.2532], ["Ga", 0.75, 0.25, 0.2532], ["Al", 0.5, 0.5, 0.2532], ["Ga", 0.75, 0.75, 0.2532], ["As", 0.1246, 0.375, 0.211], ["As", 0.3754, 0.125, 0.211], ["As", 0.1246, 0.875, 0.211], ["As", 0.3754, 0.625, 0.211], ["As", 0.6246, 0.375, 0.211], ["As", 0.8754, 0.125, 0.211], ["As", 0.6246, 0.875, 0.211], ["As", 0.8754, 0.625, 0.211], ["Al", 0.0, 0.25, 0.1688], ["Ga", 0.25, 0.0, 0.1688], ["Al", 0.0, 0.75, 0.1688], ["Ga", 0.25, 0.5, 0.1688], ["Al", 0.5, 0.25, 0.1688], ["Ga", 0.75, 0.0, 0.1688], ["Al", 0.5, 0.75, 0.1688], ["Ga", 0.75, 0.5, 0.1688], ["As", 0.1246, 0.125, 0.1266], ["As", 0.3754, 0.375, 0.1266], ["As", 0.1246, 0.625, 0.1266], ["As", 0.3754, 0.875, 0.1266], ["As", 0.6246, 0.125, 0.1266], ["As", 0.8754, 0.375, 0.1266], ["As", 0.6246, 0.625, 0.1266], ["As", 0.8754, 0.875, 0.1266], ["Al", 0.0097, 0.9949, 0.0834], ["Ga", 0.2504, 0.2463, 0.0836], ["Al", 0.0025, 0.5017, 0.0839], ["Ga", 0.2501, 0.7463, 0.0795], ["Al", 0.5063, 0.997, 0.0845], ["Ga", 0.7468, 0.2492, 0.086], ["Al", 0.4982, 0.5016, 0.0827], ["Ga", 0.7535, 0.7448, 0.0831], ["As", 0.1159, 0.3673, 0.0427], ["As", 0.3901, 0.1283, 0.0423], ["As", 0.1196, 0.8685, 0.0356], ["As", 0.3739, 0.6128, 0.0343], ["As", 0.6117, 0.3595, 0.0438], ["As", 0.8887, 0.1373, 0.0465], ["As", 0.634, 0.8764, 0.0408], ["As", 0.8825, 0.6213, 0.0375], ["Al", 0.9812, 0.2644, 0.995], ["Ga", 0.2814, 0.9856, 0.0043], ["Al", 0.9245, 0.7754, 0.984], ["Ga", 0.2411, 0.4577, 0.9935], ["Al", 0.4683, 0.272, 0.9907], ["Ga", 0.7747, 0.0137, 0.0062], ["Al", 0.4944, 0.7633, 0.9985], ["Ga", 0.7707, 0.451, 0.0084], ["O", 0.3667, 0.7659, 0.9004], ["Nb", 0.5166, 0.8315, 0.708], ["O", 0.0581, 0.5695, 0.4579], ["Nb", 0.1809, 0.0515, 0.5926], ["N", 0.4769, 0.1901, 0.522], ["Nb", 0.2436, 0.851, 0.6738], ["O", 0.4706, 0.9309, 0.5275], ["Y", 0.9552, 0.9932, 0.6697], ["O", 0.4182, 0.5685, 0.7977], ["O", 0.3609, 0.9913, 0.8745], ["O", 0.3086, 0.0418, 0.6255], ["Nb", 0.5657, 0.5361, 0.7687], ["Y", 0.7183, 0.4626, 0.4972], ["O", 0.3455, 0.2333, 0.4572], ["Y", 0.8252, 0.5174, 0.5966], ["Y", 0.7192, 0.2427, 0.9279], ["Nb", 0.2518, 0.9304, 0.8313], ["O", 0.7904, 0.7476, 0.9566], ["N", 0.2674, 0.033, 0.9464], ["Y", 0.2475, 0.3407, 0.7233], ["O", 0.8254, 0.3325, 0.7798], ["O", 0.1613, 0.1979, 0.7537], ["Y", 0.0546, 0.7634, 0.5892], ["O", 0.2567, 0.9583, 0.5539], ["Y", 0.7894, 0.0839, 0.5883], ["Y", 0.5276, 0.0493, 0.8445], ["O", 0.8999, 0.9298, 0.9787], ["Y", 0.7183, 0.0379, 0.7564], ["Nb", 0.0918, 0.5659, 0.6862], ["O", 0.663, 0.2058, 0.7254], ["O", 0.8188, 0.1255, 0.8079], ["O", 0.6295, 0.4189, 0.808], ["Nb", 0.8676, 0.8986, 0.4988], ["O", 0.6486, 0.6015, 0.4468], ["O", 0.2366, 0.5278, 0.7213], ["O", 0.7573, 0.0011, 0.5251], ["O", 0.8061, 0.7748, 0.7582], ["O", 0.3892, 0.1946, 0.7137], ["O", 0.56, 0.9392, 0.903], ["N", 0.3171, 0.3123, 0.9724], ["Nb", 0.6851, 0.6273, 0.9345], ["O", 0.0312, 0.7663, 0.945], ["Y", 0.274, 0.0443, 0.7412], ["N", 0.9115, 0.8893, 0.815], ["O", 0.9067, 0.0265, 0.735], ["O", 0.102, 0.2093, 0.613], ["O", 0.8563, 0.3396, 0.9759], ["O", 0.3685, 0.3103, 0.7805], ["Nb", 0.5077, 0.2518, 0.4733], ["Nb", 0.4076, 0.9043, 0.9226], ["O", 0.6681, 0.8073, 0.6856], ["O", 0.9187, 0.8069, 0.6912], ["Y", 0.7644, 0.3752, 0.7177], ["O", 0.892, 0.5996, 0.8153], ["Nb", 0.7252, 0.2603, 0.8226], ["O", 0.6877, 0.2769, 0.4726], ["O", 0.7631, 0.6285, 0.6558], ["O", 0.3964, 0.8758, 0.9814], ["Nb", 0.5799, 0.0474, 0.5282], ["O", 0.1413, 0.503, 0.9546], ["O", 0.6972, 0.4567, 0.5583], ["O", 0.168, 0.1582, 0.5434], ["Y", 0.2911, 0.0581, 0.4951], ["O", 0.8027, 0.9367, 0.6291], ["O", 0.5932, 0.5809, 0.8886], ["O", 0.0955, 0.3824, 0.5209], ["O", 0.713, 0.5643, 0.7378], ["Y", 0.4675, 0.6741, 0.8495], ["O", 0.5544, 0.0885, 0.4552], ["O", 0.5105, 0.4279, 0.4708], ["O", 0.7247, 0.0717, 0.9574], ["O", 0.7985, 0.7813, 0.4692], ["Nb", 0.5046, 0.2574, 0.7481], ["O", 0.6579, 0.1628, 0.869], ["N", 0.537, 0.4125, 0.7304], ["O", 0.045, 0.9645, 0.6071], ["Nb", 0.7629, 0.8019, 0.8165], ["O", 0.6361, 0.6638, 0.8109], ["Y", 0.0013, 0.8495, 0.7537], ["N", 0.3519, 0.9232, 0.4477], ["O", 0.8488, 0.7193, 0.5926], ["O", 0.3383, 0.8556, 0.7279], ["Nb", 0.9862, 0.0052, 0.8475], ["O", 0.9365, 0.2748, 0.7071], ["Y", 0.0273, 0.5916, 0.9186], ["Y", 0.7463, 0.5294, 0.8499], ["Nb", 0.0461, 0.2692, 0.5603], ["Nb", 0.8213, 0.6741, 0.7083], ["O", 0.8663, 0.4069, 0.4455], ["Nb", 0.2319, 0.2048, 0.9396], ["Y", 0.2232, 0.2517, 0.8201], ["O", 0.9727, 0.8421, 0.5336], ["O", 0.1098, 0.3931, 0.6742], ["Y", 0.4352, 0.9167, 0.5942], ["O", 0.7863, 0.3443, 0.8663], ["O", 0.1628, 0.7257, 0.7006], ["O", 0.1257, 0.6417, 0.5441], ["O", 0.7527, 0.7729, 0.8715], ["N", 0.1475, 0.9727, 0.6918], ["O", 0.5815, 0.1755, 0.7957], ["O", 0.1536, 0.9395, 0.7847], ["Nb", 0.7345, 0.7848, 0.6272], ["O", 0.8915, 0.5442, 0.5266], ["O", 0.2237, 0.8064, 0.6207], ["Y", 0.7521, 0.9129, 0.9221], ["O", 0.8911, 0.1581, 0.6395], ["O", 0.8296, 0.5618, 0.9094], ["O", 0.5981, 0.7935, 0.6003], ["O", 0.6531, 0.925, 0.8117], ["O", 0.3312, 0.07, 0.8072], ["O", 0.4978, 0.6843, 0.7357], ["O", 0.8288, 0.3947, 0.6529], ["Y", 0.0649, 0.958, 0.9396], ["Y", 0.2992, 0.6816, 0.7569], ["N", 0.1224, 0.9315, 0.87], ["O", 0.9549, 0.9835, 0.4634], ["O", 0.1013, 0.4024, 0.7943], ["O", 0.6654, 0.5094, 0.9694], ["O", 0.9803, 0.3893, 0.5965], ["O", 0.9101, 0.012, 0.8976], ["O", 0.3382, 0.7952, 0.8175], ["O", 0.4291, 0.8558, 0.6603], ["O", 0.1516, 0.1132, 0.4436], ["O", 0.0683, 0.188, 0.9581], ["O", 0.5542, 0.2613, 0.9496], ["O", 0.1065, 0.5694, 0.8597], ["O", 0.0542, 0.1456, 0.8262], ["O", 0.2423, 0.2429, 0.8862], ["Nb", 0.0489, 0.5558, 0.8094], ["Y", 0.9688, 0.2011, 0.7671], ["N", 0.9496, 0.569, 0.7162], ["Nb", 0.967, 0.3038, 0.6516], ["O", 0.912, 0.192, 0.5492], ["O", 0.113, 0.6832, 0.7816], ["N", 0.5942, 0.056, 0.5825], ["Nb", 0.0463, 0.5403, 0.5124], ["O", 0.0526, 0.6139, 0.636], ["O", 0.5611, 0.738, 0.9521], ["O", 0.5468, 0.9666, 0.7361]]}, "structure_after_r2scan": {"lattice_angstrom": [[11.347, 0.0, 0.0], [0.0, 11.347, 0.0], [0.0, 0.0, 33.606]], "sites_fractional": [["Al", 0.03, 0.028, 0.4222], ["Ga", 0.2409, 0.2156, 0.4203], ["Al", 0.9785, 0.4843, 0.4215], ["Ga", 0.2868, 0.8042, 0.4162], ["Al", 0.4747, 0.9886, 0.428], ["Ga", 0.7679, 0.2892, 0.421], ["Al", 0.525, 0.5164, 0.425], ["Ga", 0.7278, 0.7166, 0.4219], ["As", 0.1271, 0.3697, 0.3838], ["As", 0.3825, 0.1197, 0.3768], ["As", 0.1208, 0.879, 0.3788], ["As", 0.3775, 0.6295, 0.385], ["As", 0.6221, 0.3815, 0.3769], ["As", 0.8763, 0.1335, 0.384], ["As", 0.621, 0.874, 0.3859], ["As", 0.8765, 0.626, 0.379], ["Al", 0.0012, 0.2512, 0.3386], ["Ga", 0.2508, 0.0006, 0.3363], ["Al", 0.9999, 0.7506, 0.3372], ["Ga", 0.2506, 0.5004, 0.3404], ["Al", 0.5011, 0.2511, 0.3366], ["Ga", 0.7496, 0.9999, 0.341], ["Al", 0.5018, 0.7513, 0.3393], ["Ga", 0.7513, 0.5025, 0.3363], ["As", 0.1246, 0.125, 0.2954], ["As", 0.3754, 0.375, 0.2954], ["As", 0.1246, 0.625, 0.2954], ["As", 0.3754, 0.875, 0.2954], ["As", 0.6246, 0.125, 0.2954], ["As", 0.8754, 0.375, 0.2954], ["As", 0.6246, 0.625, 0.2954], ["As", 0.8754, 0.875, 0.2954], ["Al", 0.0, 0.0, 0.2532], ["Ga", 0.25, 0.25, 0.2532], ["Al", 0.0, 0.5, 0.2532], ["Ga", 0.25, 0.75, 0.2532], ["Al", 0.5, 0.0, 0.2532], ["Ga", 0.75, 0.25, 0.2532], ["Al", 0.5, 0.5, 0.2532], ["Ga", 0.75, 0.75, 0.2532], ["As", 0.1246, 0.375, 0.211], ["As", 0.3754, 0.125, 0.211], ["As", 0.1246, 0.875, 0.211], ["As", 0.3754, 0.625, 0.211], ["As", 0.6246, 0.375, 0.211], ["As", 0.8754, 0.125, 0.211], ["As", 0.6246, 0.875, 0.211], ["As", 0.8754, 0.625, 0.211], ["Al", 0.0, 0.25, 0.1688], ["Ga", 0.25, 0.0, 0.1688], ["Al", 0.0, 0.75, 0.1688], ["Ga", 0.25, 0.5, 0.1688], ["Al", 0.5, 0.25, 0.1688], ["Ga", 0.75, 0.0, 0.1688], ["Al", 0.5, 0.75, 0.1688], ["Ga", 0.75, 0.5, 0.1688], ["As", 0.1246, 0.125, 0.1266], ["As", 0.3754, 0.375, 0.1266], ["As", 0.1246, 0.625, 0.1266], ["As", 0.3754, 0.875, 0.1266], ["As", 0.6246, 0.125, 0.1266], ["As", 0.8754, 0.375, 0.1266], ["As", 0.6246, 0.625, 0.1266], ["As", 0.8754, 0.875, 0.1266], ["Al", 0.0091, 0.995, 0.0838], ["Ga", 0.2506, 0.2462, 0.084], ["Al", 0.0025, 0.5012, 0.0841], ["Ga", 0.2507, 0.7453, 0.0797], ["Al", 0.5051, 0.9978, 0.0848], ["Ga", 0.7464, 0.2499, 0.0868], ["Al", 0.4975, 0.5025, 0.0825], ["Ga", 0.7542, 0.7437, 0.0837], ["As", 0.1153, 0.3661, 0.043], ["As", 0.3881, 0.1281, 0.0423], ["As", 0.1166, 0.867, 0.0364], ["As", 0.3743, 0.614, 0.0329], ["As", 0.6088, 0.3567, 0.0447], ["As", 0.8892, 0.14, 0.0472], ["As", 0.6341, 0.8763, 0.042], ["As", 0.8812, 0.6197, 0.0383], ["Al", 0.9766, 0.2681, 0.9954], ["Ga", 0.2756, 0.9861, 0.0053], ["Al", 0.926, 0.7762, 0.9865], ["Ga", 0.2378, 0.4574, 0.993], ["Al", 0.464, 0.2735, 0.9914], ["Ga", 0.7718, 0.016, 0.0083], ["Al", 0.4966, 0.7688, 0.9984], ["Ga", 0.7659, 0.4518, 0.0095], ["O", 0.3656, 0.7638, 0.9036], ["Nb", 0.5008, 0.8214, 0.7101], ["O", 0.0582, 0.5618, 0.4581], ["Nb", 0.1668, 0.0308, 0.5921], ["N", 0.5154, 0.2301, 0.5281], ["Nb", 0.2302, 0.8441, 0.6744], ["O", 0.4355, 0.9792, 0.5362], ["Y", 0.9392, 0.9856, 0.6731], ["O", 0.403, 0.5611, 0.7995], ["O", 0.3441, 0.9842, 0.8751], ["O", 0.3058, 0.0295, 0.6195], ["Nb", 0.5491, 0.5275, 0.7701], ["Y", 0.7175, 0.4639, 0.4942], ["O", 0.333, 0.2196, 0.4669], ["Y", 0.815, 0.5024, 0.5951], ["Y", 0.7151, 0.2391, 0.9287], ["Nb", 0.2333, 0.9251, 0.8329], ["O", 0.7983, 0.7378, 0.9571], ["N", 0.2586, 0.0349, 0.9479], ["Y", 0.2339, 0.3299, 0.7195], ["O", 0.8018, 0.3217, 0.7771], ["O", 0.1466, 0.1953, 0.7535], ["Y", 0.0331, 0.7657, 0.588], ["O", 0.1896, 0.9332, 0.5492], ["Y", 0.8254, 0.0364, 0.581], ["Y", 0.508, 0.051, 0.8453], ["O", 0.8918, 0.9283, 0.9801], ["Y", 0.702, 0.0362, 0.7586], ["Nb", 0.0767, 0.5565, 0.6865], ["O", 0.6452, 0.1954, 0.7236], ["O", 0.8064, 0.122, 0.8115], ["O", 0.6131, 0.4146, 0.8106], ["Nb", 0.8473, 0.9001, 0.495], ["O", 0.6434, 0.5949, 0.4451], ["O", 0.219, 0.5159, 0.7235], ["O", 0.7377, 0.0139, 0.5122], ["O", 0.7858, 0.767, 0.7619], ["O", 0.3748, 0.183, 0.7129], ["O", 0.5471, 0.9548, 0.9053], ["N", 0.3131, 0.3109, 0.9724], ["Nb", 0.6817, 0.627, 0.9352], ["O", 0.0324, 0.7689, 0.9471], ["Y", 0.2575, 0.037, 0.7428], ["N", 0.8915, 0.8827, 0.8189], ["O", 0.8921, 0.0211, 0.7385], ["O", 0.0909, 0.1966, 0.6155], ["O", 0.8506, 0.3416, 0.9764], ["O", 0.3552, 0.2969, 0.7804], ["Nb", 0.4999, 0.2603, 0.4755], ["Nb", 0.3988, 0.9068, 0.924], ["O", 0.6498, 0.7924, 0.6869], ["O", 0.9043, 0.7988, 0.6966], ["Y", 0.7454, 0.3648, 0.7151], ["O", 0.8753, 0.596, 0.8173], ["Nb", 0.711, 0.2576, 0.8239], ["O", 0.6774, 0.2829, 0.4672], ["O", 0.7537, 0.6145, 0.6593], ["O", 0.3924, 0.8776, 0.9827], ["Nb", 0.574, 0.0703, 0.5302], ["O", 0.1333, 0.4991, 0.9546], ["O", 0.6884, 0.4585, 0.555], ["O", 0.1847, 0.1552, 0.5494], ["Y", 0.2725, 0.0355, 0.4962], ["O", 0.7937, 0.9156, 0.6331], ["O", 0.5807, 0.5772, 0.8915], ["O", 0.1074, 0.384, 0.5259], ["O", 0.6977, 0.5534, 0.7404], ["Y", 0.4522, 0.6662, 0.8521], ["O", 0.5357, 0.0853, 0.4637], ["O", 0.4894, 0.4293, 0.4661], ["O", 0.7161, 0.0715, 0.9598], ["O", 0.7849, 0.7684, 0.4719], ["Nb", 0.4896, 0.2477, 0.7473], ["O", 0.6333, 0.1737, 0.8692], ["N", 0.5204, 0.4049, 0.7317], ["O", 0.0164, 0.9634, 0.6094], ["Nb", 0.7417, 0.7986, 0.8193], ["O", 0.6187, 0.6587, 0.8134], ["Y", 0.9798, 0.8424, 0.7585], ["N", 0.3507, 0.9107, 0.4499], ["O", 0.8373, 0.7019, 0.5942], ["O", 0.3247, 0.8486, 0.7301], ["Nb", 0.965, 0.0053, 0.8493], ["O", 0.9208, 0.2598, 0.7057], ["Y", 0.016, 0.5933, 0.9214], ["Y", 0.7305, 0.5251, 0.8515], ["Nb", 0.0551, 0.2617, 0.5618], ["Nb", 0.8071, 0.6634, 0.7119], ["O", 0.8658, 0.4045, 0.4443], ["Nb", 0.224, 0.2056, 0.9399], ["Y", 0.2073, 0.2483, 0.8203], ["O", 0.915, 0.8753, 0.5437], ["O", 0.093, 0.3859, 0.6741], ["Y", 0.4653, 0.9307, 0.5997], ["O", 0.7838, 0.3397, 0.8652], ["O", 0.155, 0.7139, 0.7006], ["O", 0.106, 0.6554, 0.5414], ["O", 0.7295, 0.7687, 0.8746], ["N", 0.1375, 0.9679, 0.6916], ["O", 0.5697, 0.167, 0.7946], ["O", 0.1372, 0.9325, 0.7855], ["Nb", 0.725, 0.7668, 0.6297], ["O", 0.8916, 0.5279, 0.5257], ["O", 0.1929, 0.8125, 0.622], ["Y", 0.7333, 0.9058, 0.9275], ["O", 0.8745, 0.1433, 0.6373], ["O", 0.8188, 0.5546, 0.9096], ["O", 0.5891, 0.7768, 0.6023], ["O", 0.6349, 0.9243, 0.8146], ["O", 0.3142, 0.063, 0.8082], ["O", 0.4806, 0.6736, 0.7372], ["O", 0.8121, 0.3803, 0.651], ["Y", 0.0535, 0.9604, 0.9399], ["Y", 0.281, 0.6737, 0.7583], ["N", 0.103, 0.9315, 0.8712], ["O", 0.9602, 0.9561, 0.4613], ["O", 0.0762, 0.3941, 0.7987], ["O", 0.6576, 0.5191, 0.973], ["O", 0.9701, 0.3744, 0.5965], ["O", 0.8903, 0.0138, 0.8993], ["O", 0.3165, 0.7864, 0.8207], ["O", 0.4149, 0.8501, 0.6619], ["O", 0.1429, 0.1051, 0.4451], ["O", 0.0605, 0.1909, 0.958], ["O", 0.5545, 0.2705, 0.9513], ["O", 0.0898, 0.5691, 0.8619], ["O", 0.0398, 0.1407, 0.8264], ["O", 0.2355, 0.24, 0.8861], ["Nb", 0.0312, 0.5504, 0.8119], ["Y", 0.9539, 0.1994, 0.7679], ["N", 0.9348, 0.5579, 0.7181], ["Nb", 0.9495, 0.2866, 0.6499], ["O", 0.9314, 0.1727, 0.5465], ["O", 0.0954, 0.6756, 0.7828], ["N", 0.6195, 0.0452, 0.5826], ["Nb", 0.0467, 0.5347, 0.5123], ["O", 0.0397, 0.6106, 0.637], ["O", 0.5717, 0.7572, 0.9521], ["O", 0.5367, 0.9553, 0.7377]]}, "definitions": "The barrier for holes is the channel's valence edge less the insulator's, and that for electrons is the insulator's conduction edge less the channel's. By our own rule, the glass's valence edge passes over one filled level for every 20 anions, which in oxides usually puts it 0.2 to 0.7 eV under the highest, and with nitrogen can put it further. Its conduction edge passes over up to as many empty levels that are spread over fewer than ten atoms.", "run_times": ["r²SCAN and HSE06 on the channel's crystal in our DFT code (8 atoms): 41 s on 16 vCPUs (AMD EPYC).", "melt, quench and vibrations of the glass with PET-MAD, 6 runs (99 atoms): 1,656 to 3,267 s each on 4 vCPUs (AMD EPYC).", "r²SCAN relaxation of the glass in our DFT code, 6 runs (99 atoms): 288 to 817 s each on 16 vCPUs (AMD EPYC, Intel Xeon).", "levels of the glass in our DFT code, once with HSE06 and twice with dielectric-dependent PBE0, 6 runs (99 atoms): 209 to 540 s each on 16 vCPUs (AMD EPYC, Intel Xeon).", "melt and quench of the insulator on the channel with PET-MAD, 10 runs (227 atoms): 966 to 1,343 s each on 16 vCPUs (AMD EPYC).", "r²SCAN relaxation of the stack in our DFT code, 10 runs (227 atoms): 185 to 435 s each on 16 vCPUs (AMD EPYC, Intel Xeon)."]}